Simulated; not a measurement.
{"material": "amorphous Ge₁₈Nb₁₁La₇Te₆₄ oxide", "family": "optical oxide films and glasses", "design": {"base": "Te", "second": "La", "second_percent": 7, "third": "Ge", "third_percent": 18, "fourth": "Nb", "fourth_percent": 11}, "nominal_atomic_percent": {"Ge": 5.96, "La": 2.32, "Nb": 3.64, "O": 66.89, "Te": 21.19}, "method": "The learned potential PET-MAD-S 1.6 cooled 6 melts of about 100 atoms (starting temperature 2700 to 3000 K) at 59 to 67 K/ps, with its pressure corrected to DFT's, to 45% of their starting temperature, and then to 300 K in a few ps. r²SCAN+rVV10 then relaxed each glass's atoms and volume at 0 K. Springs kept the hot anions from pairing. So fast a quench leaves more disorder than a real glass has, and the composition may really crystallise or unmix. VASP then calculated the cells in r²SCAN+rVV10 at one k-point, without spin. A cell counts as relaxed if no force is over 0.15 eV/Å. A learned potential proposes how the ions follow a strain or a field, and directions in which it slides are pinned. That can leave one cell's modulus a fifth too high. The moduli are Voigt's averages, an upper bound. Neighbours are counted within 1.32 times the cation's usual distance to its three nearest anions, and their means are over the cations. The mean bond length averages each kind of bond's median. The formation energy is from the elements' crystals and molecules, whose runs had their own cutoff and k-meshes, with no correction. The electrons' responses are plain r²SCAN's. The spectrum is of independent electrons on a finer mesh, with the empty bands raised by HSE06's shift. Tauc's line is fitted where α is 30,000 to 200,000 per cm, and no gap is given where it ends well below the cells' lowest transitions. The index is at 633 nm, from ε∞ in a finite field, with that spectrum's dispersion.", "check_against_measurements": {"summary": "Against measurements on dense films and bulk glasses of oxides and oxynitrides, this method's mean error, and its root-mean-square error in a change, were: density 1% low and 5% (45 cases); Young's modulus 18% low and 21% (29 cases); index 1% high and 3% (34 cases); dielectric constant κ 3% low and 37% (76 cases); Tauc gap 13% low and 23% (31 cases, and 1 with no value). Over amorphous materials of all sorts, they were 1% high and 2% for 50 bond lengths, and 1% high and 13% for 53 coordination numbers. No formation energy or thermal conductivity was compared.", "properties": {"density": {"bar": "met", "least_change_taken_as_resolved": "12%"}, "Young's modulus": {"bar": "missed, with an error in a change of 21% (23% among films), against a bar of 11% and 64% for predicting no change", "least_change_taken_as_resolved": "26%"}, "refractive index": {"bar": "missed, with an error in a change of 4.1% among films, against a bar of 3.5% and 19% for predicting no change", "least_change_taken_as_resolved": "7%"}, "dielectric constant κ": {"bar": "missed, with an error in a change of 37% (45% among films), against a bar of 15% and 90% for predicting no change", "least_change_taken_as_resolved": "57%"}, "Tauc gap": {"bar": "missed, with an error in a change of 23%, against a bar of 9% and 39% for predicting no change", "least_change_taken_as_resolved": "26%"}, "mean bond length": {"bar": "missed, with an error in a change of 2.7% among films, against a bar of 2% and 22% for predicting no change", "least_change_taken_as_resolved": "4%"}, "mean coordination number": {"bar": "missed, with an error in a change of 13% (15% among films), against a bar of 10% and 69% for predicting no change", "least_change_taken_as_resolved": "17%"}}}, "density_g_per_cm3": {"mean": 5.261, "standard_error": 0.064, "cells": 6}, "youngs_modulus_gpa": {"mean": 52.161, "standard_error": 1.787, "cells": 6}, "refractive_index": {"mean": 2.088, "standard_error": 0.007, "cells": 4}, "static_dielectric_constant": {"mean": 19.722, "standard_error": 0.78, "cells": 4}, "tauc_gap_ev": {"mean": 3.869, "standard_error": 0.044, "cells": 4}, "mean_coordination": {"mean": 4.633, "standard_error": 0.032, "cells": 6}, "mean_bond_length_angstrom": {"mean": 2.006, "standard_error": 0.008, "cells": 6}, "formation_energy_ev_per_atom": {"mean": -1.61, "standard_error": 0.005, "cells": 6}, "reuss_lower_bound_on_youngs_modulus_gpa": 47.351, "neighbours": {"Ge": {"O": {"number": 4.667, "median_distance_angstrom": 1.802}}, "La": {"O": {"number": 7.929, "median_distance_angstrom": 2.541}}, "Nb": {"O": {"number": 5.864, "median_distance_angstrom": 2.001}}, "O": {"Ge": {"number": 0.418, "median_distance_angstrom": 1.802}, "La": {"number": 0.276, "median_distance_angstrom": 2.541}, "Nb": {"number": 0.321, "median_distance_angstrom": 2.001}, "Te": {"number": 1.279, "median_distance_angstrom": 1.959}}, "Te": {"O": {"number": 4.047, "median_distance_angstrom": 1.959}}}, "spectrum": {"note": "Near and below the gap it includes the defect states that so fast a quench leaves.", "photon_energy_ev": [2.9, 3.4, 3.9, 4.4, 4.9, 5.4, 5.9, 6.4, 6.9], "epsilon_2": [0.0, 0.023, 0.06, 0.601, 1.911, 3.15, 4.378, 5.169, 5.272]}, "notes_on_the_results": {"remarks": ["HSE06's highest filled and lowest empty levels at Γ, which may be a defect's, lie 3.94, 4.02, 3.92, 3.52 eV apart in the cells. It puts the six levels on each side of the gap 0.92 eV further apart, on average, than r²SCAN does.", "Tauc's line is fitted to the cells' mean r²SCAN spectrum of independent electrons, raised by that much, where α is 30,000 to 200,000 cm⁻¹. α first reaches 10,000 cm⁻¹ at 4.00 eV and 100,000 cm⁻¹ at 4.65 eV.", "The cells' own indices are 2.107, 2.090, 2.086, 2.071, and those cells' mean density is 5.272 g/cm³."]}, "run_times": ["melt and quench on the learned potential PET-MAD-S 1.6 (with VASP's single points, to correct its pressure), 6 runs (99 to 102 atoms): 4,005 to 7,535 s each on 4 vCPUs (Intel Xeon).", "r²SCAN+rVV10 relaxation in VASP, 6 runs (99 to 102 atoms): 1,220 to 4,174 s each on 16 vCPUs (AMD EPYC, Intel Xeon).", "r²SCAN response to a field in VASP, 4 runs (99 to 100 atoms): 1,862 to 4,398 s each on 16 vCPUs (AMD EPYC, Intel Xeon).", "r²SCAN+rVV10 force constants in VASP, 4 runs (99 to 100 atoms): 1,294 to 1,734 s each on 16 vCPUs (AMD EPYC).", "r²SCAN+rVV10 elastic constants in VASP, 6 runs (99 to 102 atoms): 1,435 to 2,657 s each on 16 vCPUs (AMD EPYC, Intel Xeon).", "HSE06 levels in VASP, 4 runs (99 to 100 atoms): 318 to 396 s each on 16 vCPUs (AMD EPYC, Intel Xeon).", "r²SCAN optical spectrum in VASP, 4 runs (99 to 100 atoms): 735 to 1,150 s each on 16 vCPUs (Intel Xeon)."]}